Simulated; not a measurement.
{"formula": "C11H15FN2O5", "space_group": "C2", "property": "Bader charges", "method": {"name": "r²SCAN+rVV10, with Bader's analysis of the density", "program": "our DFT code", "known_error": "In our tests on over 100 crystals, our DFT code's and VASP's mean charges of an element differed by 0.01 e in the median, and by about 0.3 e at most, in perchlorates, where our DFT code's match a calculation with all the electrons."}, "notes": ["Sites are numbered by element in the order of the structure's list, and are given only where an element's atoms differ by 0.05 e or more.", "A Bader charge is not an oxidation state: in a salt it's usually smaller, and in an alloy it also counts how the atoms share the space.", "Our own script averages the atoms' charges, and gives any maximum of the density on a bond between two like atoms of a non-metal or metalloid to those atoms.", "The remaining notes are on the crystal's structure and ground state.", "In a crystal of molecules, the gap in r²SCAN+rVV10 was typically 35 to 45% narrower than by G₀W₀ in our tests."], "structure": {"cell": {"a": 20.695, "b": 5.5, "c": 13.211, "beta": 126.91}, "sites": [["C", "4c", 0.0446, 0, 0.3335], ["C", "4c", 0.0657, 0.1194, 0.2606], ["C", "4c", 0.0932, 0.5258, 0.664], ["C", "4c", 0.0993, 0.7459, 0.9927], ["C", "4c", 0.1247, 0.0341, 0.2557], ["C", "4c", 0.1396, 0.3424, 0.6454], ["C", "4c", 0.1521, 0.703, 0.3953], ["C", "4c", 0.1864, 0.6904, 0.1014], ["C", "4c", 0.2276, 0.7242, 0.3083], ["C", "4c", 0.2262, 0.5255, 0.0617], ["C", "4c", 0.2276, 0.4131, 0.7126], ["H", "4c", 0.0317, 0.4602, 0.6187], ["H", "4c", 0.058, 0.864, 0.6139], ["H", "4c", 0.0651, 0.5782, 0.9526], ["H", "4c", 0.0714, 0.8578, 0.025], ["H", "4c", 0.0884, 0.7382, 0.4694], ["H", "4c", 0.0974, 0.8448, 0.9193], ["H", "4c", 0.1111, 0.3253, 0.5441], ["H", "4c", 0.1219, 0.5508, 0.7651], ["H", "4c", 0.1414, 0.1271, 0.2021], ["H", "4c", 0.1365, 0.1648, 0.6786], ["H", "4c", 0.1947, 0.3512, 0.0318], ["H", "4c", 0.2107, 0.9931, 0.8592], ["H", "4c", 0.223, 0.6039, -0.0168], ["H", "4c", 0.2311, 0.5953, 0.6836], ["H", "4c", 0.2329, 0.1183, 0.6059], ["O", "4c", 0.0105, 0.0612, 0.6609], ["O", "4c", 0.0923, 0.7504, 0.6087], ["O", "4c", 0.1918, 0.5689, 0.2034], ["O", "4c", 0.1884, 0.5183, 0.4531], ["O", "4c", 0.2275, 0.9165, 0.1526], ["N", "4c", 0.0936, 0.8041, 0.4012], ["N", "4c", 0.1661, 0.8273, 0.3187], ["F", "4c", 0.0255, 0.3228, 0.199]], "relaxed_in": "r²SCAN+rVV10", "starting_structure": "a measured one from the Crystallography Open Database"}, "values": {"mean_charges_e": {"C": 0.67, "H": 0.12, "O": -1.17, "N": -1.3, "F": -0.68}, "charges_of_unlike_sites_e": {"C1": 1.49, "C2": 0.58, "C3": 0.5, "C4": -0.02, "C5": 0.5, "C6": 0.02, "C7": 1.98, "C8": 0.96, "C9": 0.86, "C10": -0.02, "C11": 0.51, "H1": 0.04, "H2": 0.62, "H3": 0.05, "H4": 0.01, "H5": 0.53, "H6": 0.03, "H7": 0.02, "H8": 0.02, "H9": 0.16, "H10": 0.05, "H11": 0.04, "H12": 0.03, "H13": 0.04, "H14": 0.07, "H15": 0.11, "O1": -1.23, "O2": -1.19, "O3": -1.1, "O4": -1.24, "O5": -1.11, "N1": -1.33, "N2": -1.27}, "mean_basin_volumes_Å3": {"C": 7.3, "H": 5.9, "O": 15.7, "N": 12.6, "F": 16.5}}, "ground_state": {"method": "r²SCAN+rVV10", "program": "our DFT code", "energy_above_hull_meV_per_atom": 236, "magnetic_order": "none"}, "notes_on_the_results": {"notes": ["The basins leave out 4% of the cell, where the density is under 0.001 electrons per bohr³.", "The remaining notes are on the crystal's structure and ground state.", "Its volume ends 6% smaller than in the measured structure from which it began. The calculation leaves out thermal and zero-point expansion."]}, "run_times": {"this_property": ["Our DFT code, r²SCAN+rVV10 single point with Bader charges (68 atoms, 81 k-points): 42 s on 16 vCPUs (AMD EPYC)."]}}